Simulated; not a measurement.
{"property": "binding energies and charge levels of a defect pair", "host": "zinc-blende GaP", "formula": "GaP", "space_group": "F-43m", "defect": "Cd on a site of Ga next to an interstitial H", "symbol": "Cd_Ga–H_i", "method": "The defects' values and the gaps are calculated by DFT, and not measured. The main ones are the hybrid HSE06's, with r²SCAN's beside them where those were obtained. The program is the DFT code, a plane-wave PAW code, at 420 eV, with one mean-value k-point in each supercell. In every functional the cell is held at r²SCAN's lattice, and the host's sites and the distances between them are r²SCAN's. At each charge r²SCAN relaxed many starts in the small cell (sites, bonds made or broken, spins and random moves), and the best of those in the main cell. HSE06 then relaxed the best few at the charges that might be stable, with further starts where a carrier might settle on one atom. In the main cell the lowest states' energies add r²SCAN's change from that k-point to a 2×2×2 mesh. Charged cells have Kumagai and Oba's correction (Phys. Rev. B 89, 195205), by our own code, with the static permittivity. Band edges are the perfect crystal's in the same functional, a hybrid's from a coarse mesh plus r²SCAN's change to a fine one, and they aren't shifted to the measured gap. As a check of the size, r²SCAN's lowest structures were relaxed again in the large cell. There is no spin–orbit coupling, dispersion term or vibrational energy. Each run's spin is collinear and fixed. Open shells with no net spin were tried only on dangling bonds in a covalent crystal, or where some moments had turned over by themselves. Holes on separate anions were mostly tried only with parallel spins, so their net spin is undecided.", "known_error": "Against 60 measured levels of pairs, most of them in Si and none a deep one in an oxide, this method's HSE06 missed by 0.09 eV on average and by at most 0.42, so close levels or spins may be in the wrong order, and 14 of the 60 came out metastable or at or beyond a band's edge. Against 18 measured binding energies HSE06 missed by 0.21 eV on average and by at most 0.74, nearly always binding too strongly. Other functionals' values weren't checked against measurements. Levels in wide-gap oxides and nitrides are probably less sure, since they move with the share of exact exchange. The large cell moved about 95% of r²SCAN's levels and bindings by 0.09 eV or less, though it tends to move a layered host's further. Searching 61 defects again, with three times the random moves, found a lower state in HSE06 for 5 of them, by 0.2 to 0.5 eV, and at 7 of 183 stable charges.", "definitions": "The two parts are nearest neighbours of their kinds of site, and an interstitial lies beside its partner or on an atom beside it. A binding energy is the separate parts' energy less the pair's, so it's positive where they attract. At a fixed charge the parts share it in the cheapest way that their counted states allow, which may leave a hole (h⁺) or an electron (e⁻) to the crystal. At a given Fermi level each has its own stable charge, and electrons come and go at that level. A neutral defect is the lowest of its neutral state and its charged ones with their carriers given to the crystal, at the band's edge or self-trapped. Each charge has the lowest sites, shape and spin that were found for it, so a level may join states on unlike sites. Levels are thermodynamic. Stable charges, structures and unlabelled values are HSE06's. A level at or just beyond an edge is of a localised state, and may lie inside the real gap, above all where HSE06's is too narrow. Another functional's values are for the same charges, from its own valence band, and may lie outside its own gap. They're left out where no such state was obtained in it, or its lowest isn't counted. A state isn't counted if a carrier has over 30% of its weight spread on the far half of the atoms, so shallow, hydrogen-like levels are missing, and such a donor or acceptor shows as charged across the gap. Nor is one in which the host breaks down at an extreme charge, by joining its anions with more holes than the parts bring or by further atoms leaving their sites, though most that have a milder charge's shape do count, as do most pairs with v_O at +2. Such states weren't searched in full. A state's energy is its cell's less the perfect cell's, with its electrons exchanged at the valence band's top and no reservoir for its atoms. Its nearest atoms are in Å from its middle. An atom's moment is the spin in its share of the cell, which can be a neighbour's dangling bond's. A small v is a vacancy.", "notes_with_values_in_HSE06_unless_they_name_another_method": [], "band_gap_eV": {"HSE06": 2.24, "r2SCAN": 1.84}, "binding_energies": {"at_fixed_charge": [{"reaction": "Cd_Ga(-1) + H_i(+1) → Cd_Ga–H_i(0)", "binding_eV": {"HSE06": 0.88, "r2SCAN": 0.87, "r2SCAN_in_the_large_cell": 0.87}}, {"reaction": "Cd_Ga(-1) + H_i(-1) → Cd_Ga–H_i(-2)", "binding_eV": {"HSE06": -0.43, "r2SCAN": -0.4, "r2SCAN_in_the_large_cell": -0.4}}], "by_fermi_level_in_HSE06": [{"fermi_level": "the valence band's top", "reaction": "Cd_Ga(-1) + H_i(+1) → Cd_Ga–H_i(0)", "binding_eV": {"HSE06": 0.88}}, {"fermi_level": "mid-gap", "reaction": "Cd_Ga(-1) + H_i(+1) → Cd_Ga–H_i(0)", "binding_eV": {"HSE06": 0.88}}, {"fermi_level": "the conduction band's bottom", "reaction": "Cd_Ga(-1) + H_i(-1) → Cd_Ga–H_i(-2)", "binding_eV": {"HSE06": -0.43}}], "between_neutral_defects_in_HSE06": {"binding_eV": {"HSE06": 2.51}, "with_their_carriers_in_the_crystal": ["Cd_Ga(-1)"]}}, "stable_charges_in_HSE06": [0, -2], "charge_transition_levels": [{"transition": "(0/-2)", "above_valence_band_eV": {"HSE06": 1.95, "r2SCAN": 1.66, "r2SCAN_in_the_large_cell": 1.66}, "below_conduction_band_in_HSE06_eV": 0.29}], "levels_of_metastable_charges_between": [{"transition": "(-1/-2)", "above_valence_band_eV": {"HSE06": 1.56, "r2SCAN": 1.31}, "below_conduction_band_in_HSE06_eV": 0.68}], "parts_alone": {"Cd_Ga": {"stable_charges_in_HSE06": [-1], "charge_transition_levels": []}, "H_i": {"stable_charges_in_HSE06": [1, -1], "charge_transition_levels": [{"transition": "(+1/-1)", "above_valence_band_eV": {"HSE06": 1.29, "r2SCAN": 1.02, "r2SCAN_in_the_large_cell": 1.03}, "below_conduction_band_in_HSE06_eV": 0.95}], "levels_of_metastable_charges_between": [{"transition": "(+1/0)", "above_valence_band_eV": {"HSE06": 1.62, "r2SCAN": 1.31, "r2SCAN_in_the_large_cell": 1.31}, "below_conduction_band_in_HSE06_eV": 0.61}, {"transition": "(0/-1)", "above_valence_band_eV": {"HSE06": 0.96, "r2SCAN": 0.74, "r2SCAN_in_the_large_cell": 0.74}, "below_conduction_band_in_HSE06_eV": 1.28}]}}, "states": [{"method": "HSE06, with r²SCAN's change to the finer mesh in its energy", "charge": 0, "stable_for_fermi_levels_eV": [0.0, 1.95], "net_spin_μB": 0, "structure": "One Cd lies 0.65 Å from a 4-fold site of Ga, with 1 H at 2.00 Å and 3 P at 2.44 Å. One H lies between the sites, with 1 P at 1.40 Å. Those two atoms are 2.00 Å apart.", "energy_eV": {"HSE06": -4488.75}, "of_which_Kumagai_Oba_correction_eV": 0, "nearest_atoms": ["Cd 0.58 0.58 -0.58", "H -0.58 -0.58 0.58", "P -1.39 -1.39 1.39", "P -1.29 1.69 -1.69", "P 1.68 -1.29 -1.69", "P 1.68 1.69 1.29", "Ga 0.23 -2.60 2.60", "Ga -2.60 0.24 2.60", "Ga -2.60 -2.60 -0.23"], "next_state_found": {"method": "HSE06, with r²SCAN's change to the finer mesh in its energy", "higher_by_eV": {"HSE06": 0.27}, "net_spin_μB": 0, "structure": "One H lies between the sites, with 1 P at 1.42 Å. One Cd lies on a 4-fold site of Ga, with 4 P at 2.46 to 2.94 Å. Those two atoms are 4.36 Å apart."}}, {"method": "HSE06, with r²SCAN's change to the finer mesh in its energy", "charge": -1, "stable_for_fermi_levels_eV": null, "net_spin_μB": 1, "structure": "One H lies between the sites, with 1 P at 1.51 Å. One Cd lies on a 4-fold site of Ga, with 4 P at 2.50 to 2.68 Å. Those two atoms are 4.19 Å apart. Its largest moments, in μB, are 0.18 on H, 0.17 on Cd and 0.13 on P.", "energy_eV": {"HSE06": -4486.418}, "of_which_Kumagai_Oba_correction_eV": 0.067}, {"method": "HSE06, with r²SCAN's change to the finer mesh in its energy", "charge": -2, "stable_for_fermi_levels_eV": [1.95, 2.24], "net_spin_μB": 0, "structure": "One H lies between the sites, with 1 Ga at 1.69 Å. One Cd lies on a 4-fold site of Ga, with 4 P at 2.49 to 2.51 Å and 1 H at 2.51 Å. Those two atoms are 2.51 Å apart.", "energy_eV": {"HSE06": -4484.856}, "of_which_Kumagai_Oba_correction_eV": 0.347, "nearest_atoms": ["H 0.69 0.74 -0.74", "Cd -0.69 -0.74 0.74", "Ga -0.34 1.69 -1.69", "Ga 2.05 2.01 0.70", "Ga 2.05 -0.70 -2.01", "P -2.12 -2.19 2.19", "P -2.18 0.68 -0.68", "P 0.77 0.72 2.17", "P 0.77 -2.17 -0.72", "P 0.75 3.48 -0.61", "P 0.75 0.60 -3.48", "P 3.45 0.65 -0.65"], "next_state_found": {"method": "HSE06, with r²SCAN's change to the finer mesh in its energy", "higher_by_eV": {"HSE06": 0.04}, "net_spin_μB": 0, "structure": "One H lies between the sites, with 2 Ga at 1.90 to 1.91 Å. One Cd lies on a 4-fold site of Ga, with 4 P at 2.49 to 2.50 Å and 1 H at 2.58 Å. Those two atoms are 2.58 Å apart."}}], "search": {"charges_tried": [-4, -3, -2, -1, 0, 1, 2], "r2SCAN_relaxations_in_the_small_cell": 320, "r2SCAN_relaxations_in_the_main_cell": 22, "HSE06_relaxations": 10}, "host_crystal": {"lattice": "relaxed in r²SCAN", "primitive_cell_Å": ["2.7255 -2.7255 0.0000", "-2.7255 0.0000 -2.7255", "2.7255 2.7255 0.0000"], "atoms_Å": ["Ga 0.0000 0.0000 0.0000", "P 1.3628 -1.3628 -1.3627"], "static_permittivity_in_r2SCAN_xx_yy_zz": [11.4, 11.4, 11.4], "supercells": {"small": {"atoms": 64, "nearest_image_Å": 10.9}, "main": {"atoms": 216, "nearest_image_Å": 16.4, "matrix": [[-3, -6, -3], [-3, 0, 3], [-3, 0, -3]], "k_point": [0.23, -0.23, -0.25]}, "large": {"atoms": 512, "nearest_image_Å": 21.8}}}, "run_times": ["search of many r²SCAN relaxations, four at a time, in the small cell, 11 runs (64 to 65 atoms): 787 to 1,552 s each on 16 vCPUs (AMD EPYC).", "r²SCAN relaxation, in the main cell, 23 runs: 4 to 11 s each on one H100.", "HSE06 band edges, in the primitive cell (2 atoms): 6 s on 32 vCPUs (AMD EPYC).", "r²SCAN band edges, in the primitive cell, 2 runs (2 atoms): 5 to 24 s each on 32 vCPUs (AMD EPYC).", "HSE06 relaxation, in the main cell, 11 runs: 10 to 33 s each on one H100.", "r²SCAN single point, in the main cell on 2×2×2 k-points, 14 runs: 7 to 14 s each on one H100.", "r²SCAN single point, in the main cell, 6 runs: 4 to 6 s each on one H100.", "r²SCAN relaxation, in the large cell, 3 runs: 11 to 15 s each on one H100."]}